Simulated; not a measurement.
{"formula": "Rb2Os3TaO12", "space_group": "R-3m", "property": "a calculation that gave no result", "of": {"calculation": "magnetocrystalline anisotropy", "settings": {"functional": "r2SCAN", "self-consistent": false}}, "method": {"name": "magnetocrystalline anisotropy, for the crystal as relaxed in r²SCAN", "program": "dft"}, "notes": ["The remaining notes are on the crystal's structure and ground state.", "The ground state's band edges weren't searched for again with spin–orbit coupling, so its gap with that may be too wide. The ground state's two gaps alone don't show whether spin–orbit coupling has inverted the bands.", "With spin–orbit coupling a gap in r²SCAN is usually too narrow, unless the bands are inverted, so it needn't be nearer the real one than the gap without.", "The magnetic orders were compared without spin–orbit coupling, which is strong on Os, and can change which is lowest.", "r²SCAN can choose the wrong magnetic order, or give one to a crystal that really has none."], "caution": "The crystal's structure or ground state is in some doubt; see the notes after the results.", "structure": {"cell": {"a": 7.167, "c": 17.94}, "sites": [["Rb", "6c", 0, 0, 0.3778], ["Os", "9d", 0.5, 0, 0.5], ["Ta", "3a", 0, 0, 0], ["O", "18h", 0.1277, 0.8723, 0.1842], ["O", "18h", 0.1304, 0.8696, 0.9372]], "relaxed_in": "r²SCAN", "starting_structure": "a calculated one from the Alexandria database"}, "ground_state": {"method": "r²SCAN", "program": "dft", "energy_above_hull_meV_per_atom": 18, "magnetic_order": "antiferromagnetic"}, "notes_on_the_results": {"notes": ["The anisotropy is not settled, since second variation couldn't be solved, and self-consistent runs alone aren't made for an order of so low a symmetry. The finest k-mesh has 30 points, with a smearing of 0.05 eV.", "The remaining notes are on the crystal's structure and ground state.", "In its magnetic order, a distortion strains the crystal by up to 0.4% and shifts atoms by up to 0.09 Å, which is averaged out in the structure that is given.", "Without a U, the gap in r²SCAN of a compound with moments on an open d shell can be several times too narrow."]}, "run_times": {"this_calculation": ["r²SCAN single point with force-theorem magnetic anisotropy, stopped by an error (36 atoms, 30 k-points, spin-polarised): 5.9 min on 16 vCPUs (Intel Xeon).", "r²SCAN single point (36 atoms, 30 k-points, spin-polarised): 67 s on 16 vCPUs (Intel Xeon).", "pymatgen, Ewald sums of magnetic dipoles: 2 s on 4 vCPUs (Intel Xeon).", "Together these used 1.9 vCPU-hours."]}}